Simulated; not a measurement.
{"property": "core-level binding energies and their shifts (XPS)", "surface": "bare Ru(0001)", "series": ["Core levels after adsorption of compounds of Ru on bare Ru(0001), changing the ligands", "Core levels after adsorption of the compounds MCp2 on bare Ru(0001), changing the central atom M", "Core levels after adsorption of RuCp2 on the close-packed faces of bare metals, changing the metal", "Core levels after adsorption of RuCp2 on the metals, nitrides and oxides that meet in selective deposition, changing the surface", "Core levels after adsorption of RuCp2 on Ru(0001), changing how the surface is ended"], "slab": "The slab was cut from the bulk crystal, with 4 atomic layers. The lowest 2 are held at the bulk's places. Here its cell has 65 Ru, 10 C and 10 H in all, on 1.01 nm², which makes 0.99 of the added species per nm².", "definition": "A binding energy is the energy that takes one electron out of that atom's core shell, with the other electrons relaxed and the nuclei held, as in the main line of an X-ray photoelectron spectrum (XPS). It counts from the Fermi level. For a shift from a gas, the clean face's work function is added. A shift is this line less the other, so that a positive one is a higher binding energy. Its initial-state part is the change in the depth of the shell's Kohn–Sham level without a hole, and its final-state part is the rest, which is negative where the hole is better screened. Satellites, multiplets and vibrations are left out.", "method": "Plane-wave PAW DFT in VASP 6.6.1, in r²SCAN, RPBE and PBEsol, all on that one structure, with a cutoff of 450 eV, real-space projectors, Gaussian smearing of 0.15 eV, a shifted 3×3 mesh, and the Coulomb kernel cut off across the vacuum. The PAW files are Ru, C and H. Each energy is the difference of two self-consistent total energies, with and without the hole (ΔSCF). The hole is spherical and has no spin, and the rest of the core is frozen. The runs have no spin. The electron goes to the Fermi level. Our own classical correction, for a charge and its mirror image with the calculated dipole, takes out the repulsion of the hole's periodic images. Charges are Bader's, from critic2, and count the hole's own. They're only a rough guide to a shift, since a hole makes its atom's basin swell, and the border between two atoms of one element moves easily. So a species' gain of Bader electrons overstates what the hole draws from the slab, most of all where its atom is bonded to the surface. A bond here is a distance within about 0.4 Å of the sum of two covalent radii.", "scale": "The calculation gives only differences, so each functional is made to match one measured line of each element, which no shift depends on: Ru 3d5/2 at 280 eV from the Fermi level in ruthenium (as given by the X-Ray Data Booklet); C 1s at 290.84 eV in CH4 gas (as given by Wang and Chong, 2025).", "known_errors": "Our lab check was on faces of metals, clean and with atoms or small molecules. r²SCAN missed 19 measured shifts of the substrate's own top atoms by 0.07 eV on average, or 20% of their mean size (RPBE by 0.06 eV and PBEsol by 0.06 eV), and by 0.1 at most, and had the right sign in 15 of the 15 of 0.2 eV or more. It missed 34 binding energies by 0.20 eV on average, or 0.05% (RPBE by 0.26 eV and PBEsol by 0.27 eV), and by 0.7 at most. In a change of those from one species or surface to another it missed by 0.29 eV, or 23% of the changes' mean size. That met our own marks. It had no case like this one, with such a species on this sort of substrate, so these values' errors may be larger. A transition metal's own line in a compound is less sure: r²SCAN missed 6 measured shifts of Ti, Cr, Fe and Co between gases by 0.45 eV on average, or 18% (HSE06 by 0.30 eV). On the molecules by which we chose the PAW files, r²SCAN's shifts differed on average from those of all-electron PySCF, whose whole core relaxes, by 0.34 eV for Ru (5%; 3 molecules; 0.07 eV in the final-state part alone) and 0.05 eV for C (1%; 10 molecules; 0.03 eV in the final-state part alone). In tests on Al, Cu or Ru, a line moved by 0.02 eV on average and 0.07 at most with the holes twice as far apart, at the same coverage (6 holes, in PBEsol); by 0.01 eV on average and 0.02 at most with a finer k-mesh (6 holes, in PBEsol); by 0.04 eV on average and 0.14 at most with a cutoff of 600 eV and exact projectors (6 holes, in r²SCAN). At the top of a tall species the holes' distance moved one by 0.11 eV. No thicker slab of a metal was tested. No shift of a surface species from a free molecule was checked against measurements, and such a one also has the error of the face's vacuum level. The lines are for this coverage, and include the field of the species in the other cells. In three PBEsol tests outside metals, a quarter of the coverage moved a line by 0.14 to 0.37 eV, or 14 to 27% of the species' change to the vacuum level. A line also depends on its structure: bonds 0.02 Å shorter moved one molecule's Hf 4f by 0.22 eV.", "doubts_on_the_structure": ["It counts as whole, but has 4 Ru–C bonds stretched by over 18%, and so has gone part of the way to a reaction."], "substrate": {"about": "Its own lines are of a hole in a supercell of 96 atoms of the bulk crystal, at the slab's calculated lattice. The scales' crystals have lattices of their own, so even a pure metal's line can differ a little from the one that sets its scale.", "binding_energy_eV": {"Ru 3d5/2": {"r²SCAN": 279.99, "RPBE": 280.0, "PBEsol": 279.99}}, "clean_face's_work_function_eV": {"r²SCAN": 5.05, "RPBE": 4.87, "PBEsol": 5.17}, "work_function_with_the_species_in_r²SCAN_eV": 3.48}, "lines": [{"line": "Ru 3d5/2", "atom": "Ru1", "which_is": "Ru in RuCp2, bonded to H and 6 C, and to 3 Ru of the surface", "atoms_like_it_with_itself": 1, "bond_lengths_ang": {"H": [1.9], "C": [2.22, 2.22, 2.22, 2.23, 2.23, 2.4], "surface Ru": [2.61, 2.61, 2.62]}, "height_over_the_clean_face's_outermost_heavy_atom_ang": 2.1, "binding_energy_eV": {"r²SCAN": 279.91, "RPBE": 279.88, "PBEsol": 279.88}, "shifts": [{"from": "the substrate's own line", "eV": {"r²SCAN": -0.09, "RPBE": -0.12, "PBEsol": -0.11}, "initial-state_part_in_r²SCAN_eV": -0.11, "final-state_part_in_r²SCAN_eV": 0.02}, {"from": "free RuCp2's Ru bonded to 10 C", "eV": {"r²SCAN": -0.81, "RPBE": -0.91, "PBEsol": -0.66}, "initial-state_part_in_r²SCAN_eV": 2.4, "final-state_part_in_r²SCAN_eV": -3.21}], "in_r²SCAN": {"bader_charge_without_and_with_the_hole_e": [0.33, 0.04], "species'_gain_of_bader_electrons_with_the_hole": 1.11, "correction_for_the_hole's_images_already_included_eV": 0.0}}, {"line": "C 1s", "atom": "C2", "which_is": "C in RuCp2, bonded to H, 2 C and Ru, and to Ru of the surface", "atoms_like_it_with_itself": 1, "bond_lengths_ang": {"H": [1.13], "C": [1.49, 1.49], "Ru": [2.4], "surface Ru": [2.14]}, "height_over_the_clean_face's_outermost_heavy_atom_ang": 2.1, "binding_energy_eV": {"r²SCAN": 284.26, "RPBE": 284.31, "PBEsol": 284.44}, "shifts": [{"from": "free RuCp2's C bonded to H, 2 C and Ru", "eV": {"r²SCAN": -0.78, "RPBE": -0.84, "PBEsol": -0.61}, "initial-state_part_in_r²SCAN_eV": 1.9, "final-state_part_in_r²SCAN_eV": -2.68}], "in_r²SCAN": {"bader_charge_without_and_with_the_hole_e": [-0.17, -1.09], "species'_gain_of_bader_electrons_with_the_hole": 0.93, "correction_for_the_hole's_images_already_included_eV": 0.0}}, {"line": "C 1s", "atom": "C3", "which_is": "C in RuCp2, bonded to H and 2 C, and to Ru of the surface", "atoms_like_it_with_itself": 4, "bond_lengths_ang": {"H": [1.08], "C": [1.43, 1.49], "surface Ru": [2.2]}, "height_over_the_clean_face's_outermost_heavy_atom_ang": 2.1, "binding_energy_eV": {"r²SCAN": 284.11, "RPBE": 284.14, "PBEsol": 284.24}, "shifts": [{"from": "free RuCp2's C bonded to H, 2 C and Ru", "eV": {"r²SCAN": -0.93, "RPBE": -1.01, "PBEsol": -0.8}, "initial-state_part_in_r²SCAN_eV": 1.67, "final-state_part_in_r²SCAN_eV": -2.6}], "in_r²SCAN": {"bader_charge_without_and_with_the_hole_e": [-0.15, -1.17], "species'_gain_of_bader_electrons_with_the_hole": 0.89, "range_of_the_like_atoms'_initial-state_shifts_from_this_one_eV": [0.0, 0.08], "correction_for_the_hole's_images_already_included_eV": 0.0}}, {"line": "C 1s", "atom": "C4", "which_is": "C in RuCp2, bonded to H, 2 C and Ru", "atoms_like_it_with_itself": 5, "bond_lengths_ang": {"H": [1.08], "C": [1.42, 1.44], "Ru": [2.23]}, "height_over_the_clean_face's_outermost_heavy_atom_ang": 4.2, "doubt": "The hole draws much of an electron from the slab, although it lies over 4 Å above the surface. That state may be weak in a spectrum, whose main line would then lie higher.", "binding_energy_eV": {"r²SCAN": 284.82, "RPBE": 284.79, "PBEsol": 284.87}, "shifts": [{"from": "free RuCp2's C bonded to H, 2 C and Ru", "eV": {"r²SCAN": -0.21, "RPBE": -0.36, "PBEsol": -0.18}, "initial-state_part_in_r²SCAN_eV": 2.11, "final-state_part_in_r²SCAN_eV": -2.32}], "in_r²SCAN": {"bader_charge_without_and_with_the_hole_e": [-0.13, -1.25], "species'_gain_of_bader_electrons_with_the_hole": 0.88, "range_of_the_like_atoms'_initial-state_shifts_from_this_one_eV": [-0.03, 0.06], "correction_for_the_hole's_images_already_included_eV": -0.03}}, {"line": "Ru 3d5/2", "atom": "Ru5", "which_is": "surface Ru bonded to 9 Ru, and to C and Ru of the species", "atoms_like_it_with_itself": 1, "bond_lengths_ang": {"Ru": "2.65 to 2.76", "species C": [2.14], "species Ru": [2.62]}, "height_over_the_clean_face's_outermost_heavy_atom_ang": 0.1, "binding_energy_eV": {"r²SCAN": 279.84, "RPBE": 279.86, "PBEsol": 279.86}, "shifts": [{"from": "the substrate's own line", "eV": {"r²SCAN": -0.16, "RPBE": -0.14, "PBEsol": -0.13}, "initial-state_part_in_r²SCAN_eV": -0.13, "final-state_part_in_r²SCAN_eV": -0.03}], "in_r²SCAN": {"bader_charge_without_and_with_the_hole_e": [0.08, -0.22], "correction_for_the_hole's_images_already_included_eV": 0.0}}, {"line": "Ru 3d5/2", "atom": "Ru6", "which_is": "surface Ru bonded to 9 Ru, and to 2 C of the species", "atoms_like_it_with_itself": 2, "bond_lengths_ang": {"Ru": "2.62 to 2.74", "species C": [2.2, 2.24]}, "height_over_the_clean_face's_outermost_heavy_atom_ang": 0.1, "binding_energy_eV": {"r²SCAN": 279.72, "RPBE": 279.74, "PBEsol": 279.75}, "shifts": [{"from": "the substrate's own line", "eV": {"r²SCAN": -0.28, "RPBE": -0.25, "PBEsol": -0.25}, "initial-state_part_in_r²SCAN_eV": -0.32, "final-state_part_in_r²SCAN_eV": 0.04}], "in_r²SCAN": {"bader_charge_without_and_with_the_hole_e": [0.07, -0.22], "correction_for_the_hole's_images_already_included_eV": 0.0}}, {"line": "Ru 3d5/2", "atom": "Ru7", "which_is": "surface Ru bonded to 9 Ru, and to Ru of the species", "atoms_like_it_with_itself": 2, "bond_lengths_ang": {"Ru": "2.55 to 2.86", "species Ru": [2.61]}, "height_over_the_clean_face's_outermost_heavy_atom_ang": 0.0, "binding_energy_eV": {"r²SCAN": 279.74, "RPBE": 279.75, "PBEsol": 279.76}, "shifts": [{"from": "the substrate's own line", "eV": {"r²SCAN": -0.26, "RPBE": -0.25, "PBEsol": -0.23}, "initial-state_part_in_r²SCAN_eV": -0.18, "final-state_part_in_r²SCAN_eV": -0.08}], "in_r²SCAN": {"bader_charge_without_and_with_the_hole_e": [-0.03, -0.33], "correction_for_the_hole's_images_already_included_eV": 0.0}}], "agreement_of_the_functionals": {"shifts_whose_sign_they_agree_on": 7, "shifts_whose_sign_they_disagree_on": 0, "other_shifts_within_0.1_eV_of_zero_in_one_or_more": 1, "their_mean_span": "0.12 eV, or 28% of the shifts' mean size"}, "clean_face's_top_atoms'_binding_energies_in_r²SCAN_eV": ["Ru bonded to 9 Ru, 0.0 Å deep: 279.65", "Ru bonded to 12 Ru, 2.0 Å deep: 280.16"], "structure": {"about": "In Å, with z along the outward normal. The atoms with lines are numbered, and the rest of the species and the slab's nearest atoms follow.", "cell_ang": [[10.788, 0.0, 0.0], [-5.394, 9.343, 0.0], [0.0, 0.0, 22.0]], "atoms": ["Ru1 0.00 0.00 0.00", "C2 -2.08 -1.20 0.01", "C3 -3.45 -0.62 0.04", "C4 0.71 -0.46 2.06", "Ru5 -1.47 -0.84 -2.00", "Ru6 -4.21 -0.84 -2.01", "Ru7 1.28 -0.91 -2.09", "C -2.26 -2.67 0.04", "C -3.66 -2.96 0.06", "C -4.40 -1.68 0.06", "H -3.64 0.37 0.45", "H -1.46 -0.84 0.89", "H -1.51 -3.33 0.45", "H -4.09 -3.87 0.47", "H -5.40 -1.59 0.47", "C 1.84 -0.29 1.22", "C -0.02 0.78 2.09", "C 0.66 1.71 1.26", "C 1.82 1.06 0.73", "H 2.58 -1.03 0.99", "H 0.44 -1.37 2.58", "H -0.94 0.96 2.62", "H 0.36 2.73 1.06", "H 2.63 1.55 0.18", "Ru -2.84 -3.22 -2.01", "Ru 2.58 1.49 -2.10", "Ru 1.21 -2.41 -4.14", "Ru 2.58 -0.08 -4.15", "Ru 2.56 -3.17 -2.11", "Ru -0.14 1.58 -2.08", "Ru 3.89 -0.84 -2.12", "Ru -5.52 -0.07 -4.15", "Ru -0.11 -0.06 -4.17", "Ru -2.81 -0.08 -4.16", "Ru -1.47 -2.39 -4.16", "Ru -4.17 -2.41 -4.16", "Ru -0.11 -3.21 -2.11", "Ru -5.54 1.51 -2.11", "Ru -5.54 -3.20 -2.11", "Ru -2.83 1.52 -2.10", "Ru 1.21 3.80 -2.12", "Ru -6.86 3.80 -2.11"]}, "run_times": ["the ground state of a slab in VASP, in PBEsol and then RPBE and then r²SCAN (85 atoms): 1,753 s on 16 vCPUs (AMD EPYC).", "a core hole of a slab in VASP, in PBEsol and then RPBE and then r²SCAN, 7 runs (85 atoms): 1,198 to 3,103 s each on 16 vCPUs (AMD EPYC, Intel Xeon)."]}